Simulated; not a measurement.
{"formula": "TiMoN2", "space_group": "P4/mmm", "property": "phonon-limited electrical resistivity", "method": {"name": "An attempt at harmonic phonons and their coupling to the electrons by linear response in r²SCAN, without spin–orbit coupling", "program": "dft", "known_error": "In our tests, several metals that have been made had an imaginary phonon in PBEsol, and of the 48 that didn't, three had one in r²SCAN."}, "notes": ["The run wasn't on the structure given, but on the one to which it relaxes again in r²SCAN without moments."], "caution": "The crystal's structure or ground state is in some doubt; see the notes after the results.", "structure": {"cell": {"a": 3.03, "c": 4.3}, "sites": [["Ti", "1a", 0, 0, 0], ["Mo", "1d", 0.5, 0.5, 0.5], ["N", "1b", 0, 0, 0.5], ["N", "1c", 0.5, 0.5, 0]], "relaxed_in": "r²SCAN", "starting_structure": "an ordered model of a disordered alloy, made by putting other elements into a structure from the Materials Project or the Crystallography Open Database and relaxing it with the learned potential PET-OMat"}, "values": {"resistivity_300K_microohm_cm": null}, "ground_state": {"method": "r²SCAN", "program": "dft", "energy_above_hull_meV_per_atom": 195, "magnetic_order": "antiferromagnetic"}, "notes_on_the_results": {"notes": ["No value is given. The ground state has moments, which a run in PBEsol didn't keep, and this calculation is of the crystal without them.", "In r²SCAN it has an imaginary harmonic phonon, of 30.1i meV at Γ. The crystal may distort, or be held by its atoms' own motion, or the functional may be wrong. In that phonon, N has 50% of the atoms' mean square displacement, Ti 38% and Mo 12%. That displacement is 100% along c. Of the mean square motion between N and its nearest neighbours (Ti and Mo), nearly all is across the bonds. The run stops at the first phonon past about 2.5i meV, so any that it hadn't reached may be more strongly imaginary.", "The remaining notes are on the crystal's structure and ground state.", "Only some starts reach its moments, and DFT often gives such a metal moments that the real one lacks, so this one's may not be real."]}, "run_times": {"this_property": ["r²SCAN single point (4 atoms, 216 k-points): 4 s on 4 vCPUs (AMD EPYC).", "r²SCAN relaxation (4 atoms, 864 k-points, 5 steps): 5 s on 4 vCPUs (AMD EPYC).", "r²SCAN relaxation (4 atoms, 5,324 k-points, 4 steps): 8 s on 16 vCPUs (AMD EPYC).", "r²SCAN DFPT electron–phonon coupling with its ground state, Boltzmann resistivity and Eliashberg equations, stopped early after an imaginary phonon (4 atoms, 864 k-points, 32-point q-mesh): 70 s on 16 vCPUs (AMD EPYC).", "Together these used 21 vCPU-minutes."]}}